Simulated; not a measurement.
{"formula": "Mg4IrPdSi2", "space_group": "P-6m2", "property": "plasma frequency and Fermi velocity", "method": {"name": "r²SCAN", "program": "The DFT code and BoltzTraP2 26.3.1", "known_error": "In our tests on 28 metals, its plasma frequencies missed the measured ones by 13% in the median and were mostly too high, most of all in the magnets Fe and FeSn, at 1.7 and 2.6 times the measured."}, "notes": ["BoltzTraP2 interpolated the bands from 312 irreducible k-points. The sums over the Fermi surface are at 300 K, without spin–orbit coupling. The plasma frequency is Drude's, unscreened. All electrons are taken to have one mean free path λ, which isn't calculated. Correlations that make electrons heavier are left out."], "structure": {"cell": {"a": 4.23, "c": 8.682}, "sites": [["Mg", "2g", 0, 0, 0.3328], ["Mg", "2h", "1/3", "2/3", 0.161], ["Ir", "1a", 0, 0, 0], ["Pd", "1d", "1/3", "2/3", 0.5], ["Si", "1e", "2/3", "1/3", 0], ["Si", "1f", "2/3", "1/3", 0.5]], "relaxed_in": "r²SCAN", "starting_structure": "a calculated one from the Open Quantum Materials Database"}, "values": {"plasma_frequency_eV": 4.88, "rms_fermi_velocity_1e5_m_per_s": 9.64, "resistivity_times_mean_free_path_1e-16_ohm_m2": 20.5, "lowest_plasma_frequency_eV": 0.69, "highest_plasma_frequency_eV": 5.96, "resistivity_times_mean_free_path_along_best_axis_1e-16_ohm_m2": 13.8, "resistivity_times_mean_free_path_along_worst_axis_1e-16_ohm_m2": 811}, "ground_state": {"method": "r²SCAN", "program": "dft", "energy_above_hull_meV_per_atom": 5, "magnetic_order": "none"}, "notes_on_the_results": {"notes": ["The plasma frequency is 5.96 eV in the ab plane and 0.69 along c, with a root mean square of 4.88. On their own k-mesh, these sums have 0.16 states per eV and atom at the Fermi level.", "The resistivity times λ is 13.8 × 10⁻¹⁶ Ω m² in the ab plane and 811 along c, with a harmonic mean of 20.5."]}, "run_times": {"this_property": ["r²SCAN single point with band energies, 2 runs (8 atoms, 405 k-points): 13 s (bands at 64 k-points) and 22 s (bands at 150 k-points) on 4 vCPUs (AMD EPYC).", "r²SCAN single point with band energies, 3 runs (8 atoms, 405 k-points): from 13 s (bands at 320 k-points) to 14 s (bands at 312 k-points) on 16 vCPUs (AMD EPYC), summing to 41 s.", "BoltzTraP2, band interpolation and Boltzmann transport, 3 runs (8 atoms, 5 bands): from 7 s (64 irreducible k-points) to 8 s (312 irreducible k-points) on 4 vCPUs (AMD EPYC), summing to 22 s.", "Together these used 15 vCPU-minutes."]}}